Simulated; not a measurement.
{"formula": "Mg2CdTe3", "space_group": "Cc", "property": "point defect", "of": {"defect": "Te on Cd's site"}, "method": {"name": "r²SCAN+rVV10 supercell at one k-point, searched from several starting structures in PBEsol, corrected for its size, and set against HSE06's band edges", "program": "VASP 6.6.1, with our DFT code for the band edges and the permittivity, and pydefect 0.10.1 for the correction", "known_error": "This sort of defect wasn't checked systematically, but donors' levels deeper than 0.1 eV were 0.4 eV from measured ones on average, and anion vacancies' 0.6 eV; formation energies were 0.5 eV off for Schottky and Frenkel pairs, nearly all in halides, and a like calculation of neutral oxygen vacancies was 0.8 eV off."}, "notes": ["Charges from +4 to −2 were calculated, in a supercell of 48 atoms whose images lie 12.1 Å apart. There, at one mean-value k-point, away from Γ, VASP relaxed 28 defect structures with PBEsol, and then, with r²SCAN+rVV10, the best at each charge that the defect held. A relaxation stops, often at its first step in the second functional, once it is predicted to gain under 4 meV more in the first or 8 meV in the second, and that gain is counted. One that runs out of steps may have up to 50 meV left. The size correction (after Kumagai and Oba) uses a static permittivity of 8.1 to 8.2 by axis.", "The remaining notes are on the crystal's structure and ground state.", "The gap in r²SCAN+rVV10 is typically 20 to 30% too narrow, by our tests.", "With spin–orbit coupling a gap in r²SCAN+rVV10 is usually too narrow, so it needn't be nearer the real one than the gap without."], "values": {"host_band_gap_eV": 2.71, "stable_charges": [2, 1, 0, -1, -2], "transition_levels": [{"charges": "+2/+1", "above_valence_band_eV": 0.31, "below_conduction_band_eV": 2.4}, {"charges": "+1/0", "above_valence_band_eV": 0.78, "below_conduction_band_eV": 1.93}, {"charges": "0/-1", "above_valence_band_eV": 1.81, "below_conduction_band_eV": 0.9}, {"charges": "-1/-2", "above_valence_band_eV": 1.86, "below_conduction_band_eV": 0.85}], "formation_energy_with_fermi_level_at_valence_band_top_eV": {"+2": 0.65, "+1": 0.95, "0": 1.73, "-1": 3.54, "-2": 5.4}, "formation_energy_with_fermi_level_in_mid_gap_eV": 1.73, "growth_for_these_energies": {"favours_the_defect": "most", "chemical_potentials_from_elements_at_0_K_eV": {"Te": -0.09, "Cd": -0.94}, "in_equilibrium_with": ["solid MgTe₂ from the Materials Project"]}, "opposite_growth": {"chemical_potentials_from_elements_at_0_K_eV": {"Te": -1.03, "Cd": 0.0}, "in_equilibrium_with": ["elemental Cd", "solid MgTe from the Materials Project"], "adds_to_formation_energy_eV": 1.89}, "unpaired_electrons": {"+2": 0, "+1": 1, "0": 0, "-1": 1, "-2": 0}, "capture_of_a_carrier": {"charge_before": -1, "captures": "hole", "zero_phonon_line_eV": 1.81, "relaxation_energy_eV": 0.86, "mean_phonon_energy_meV": 12, "huang_rhys_factor": 70.0, "classical_barrier_to_nonradiative_capture_eV": 0.26, "emission_peak_if_radiative_eV": 0.95, "emission_width_at_300_K_eV": 0.5}}, "structure": {"cell": {"a": 7.914, "b": 13.713, "c": 7.921, "beta": 109.45}, "sites": [["Mg", "4a", 0, 0.0831, 0], ["Mg", "4a", 0.0017, 0.2495, 0.5001], ["Cd", "4a", 0.0016, 0.4161, 1.0007], ["Te", "4a", 0.3733, 0.0853, 0.122], ["Te", "4a", 0.3748, 0.2524, 0.6272], ["Te", "4a", 0.3806, 0.4166, 0.1272]], "relaxed_in": "r²SCAN+rVV10", "starting_structure": "a calculated one from the Alexandria database"}, "ground_state": {"method": "r²SCAN+rVV10", "program": "our DFT code", "energy_above_hull_meV_per_atom": 2, "magnetic_order": "none"}, "notes_on_the_results": {"notes": ["Aligned by the mean electrostatic potential, HSE06's valence-band top lies 0.26 eV below r²SCAN+rVV10's, and its conduction-band bottom 0.06 eV above r²SCAN+rVV10's, whose gap is 2.39 eV with the supercell's settings. These values leave out spin–orbit coupling, which narrows the ground state's gap by 0.26 eV. Unless it is said below, a deep level stays put while those edges move, so its depth changes by that edge's shift.", "At a charge of +2, it has 4 Te at 2.94 to 2.99 Å, where Cd had 4 Te at 2.83 Å. At a charge of +1, with one unpaired electron and 89% of the atoms' spin on two Te, it has 4 Te at 2.93 to 3.38 Å, where Cd had 4 Te at 2.83 Å, and lies 0.7 Å off the site. At a charge of 0, it has 3 Te at 2.95 Å, where Cd had 4 Te at 2.83 Å (of which 1 Te is now 3.74 Å away), and lies 1.1 Å off the site. At a charge of −1, with one unpaired electron and 59% of the atoms' spin on one Te, it has 3 Te at 2.85 to 3.40 Å and 1 Mg at 3.16 Å, where Cd had 4 Te at 2.83 Å (of which 1 Te is now 3.82 Å away), and lies 1.4 Å off the site, and one Te atom has moved 0.9 Å away from the defect's site. At a charge of −2, it has 2 Te at 2.83 to 3.19 Å and 2 Mg at 2.90 Å, where Cd had 4 Te at 2.83 Å (of which 2 Te are now 3.89 to 3.92 Å away), and lies 1.8 Å off the site, and one Te atom has moved 1.4 Å away from the defect's site.", "These energies put the crystal 2 meV per atom above its competing phases of other formulas, which is within the functional's error, so it is taken as level with them, which narrows the chemical potentials' range or fixes them.", "At a charge of −1 the defect can capture a hole from the valence-band top, which frees 1.81 eV. The atoms then move, by 12.9 amu^½ Å in mass-weighted distance, and give 0.86 eV to phonons, so the emission peaks at 0.95 eV. Of that relaxation, 0.09 eV is the correction for the cell's size, mostly for the ions' polarisation beyond it. The motion and its forces are only those within the cell. By the forces that set off that motion, the phonons' mean energy is 12 meV, and so the Huang–Rhys factor is 70. That makes the band 0.24 eV wide at half its height in the cold, and 0.50 eV at 300 K. The two states' parabolas cross 0.26 eV up, which is the classical barrier to capture without light. Any error in HSE06's gap passes into these energies. Stiff modes rule the phonons' mean energy, so the Huang–Rhys factor is a lower bound. In our tests in GaN, this method's emission peaks were 0.15 to 0.9 eV too low.", "With the Fermi level less than 0.01 eV below the conduction-band bottom its energy is below zero, so it would form until it had pushed the Fermi level back.", "The charge −1 is stable by only 0.03 eV, which is within this method's error, so it may not be stable at all. Places off the site weren't searched at a charge of +4, and so small an ion may lie lower at one. Only the nearest neighbours are listed, so longer bonds may be left out. HSE06 often makes so wide a gap too narrow, by a few tenths of an eV or, in the widest, by over 2 eV, so levels may lie further from one edge or both than is given, and one just inside the true gap may be missed. The edges' error also passes into the formation energies of charged states, and of those with a shallow or localised carrier."]}, "run_times": {"this_property": ["Our DFT code, r²SCAN single point, 2 runs (12 atoms): 36 s (3×3×3 k-mesh) and 56 s (96 k-points) on 4 vCPUs (Intel Xeon Platinum 8488C).", "Our DFT code, r²SCAN single point with band energies, 3 runs (12 atoms): from 12 s (3×3×3 k-mesh, bands at 5 k-points) to 37 s (3×3×3 k-mesh, bands at 80 k-points) on 4 vCPUs (AMD EPYC), summing to 81 s.", "Our DFT code, HSE06 single point with band energies (12 atoms, 3×3×3 k-mesh, bands at 1 k-point): 86 s on 16 vCPUs (AMD EPYC).", "Our DFT code, r²SCAN DFPT Γ-point phonons, permittivity and Born charges with their ground state (12 atoms, 36 k-points, further k-points of its own for the field's response): 77 s on 16 vCPUs (AMD EPYC).", "pydefect, finite-size charge corrections, 26 runs: 2 to 3 s each on 4 vCPUs (AMD EPYC), summing to 62 s.", "Its runs, timed or not, include those on the perfect crystal, and any on an element, but not those behind its hull of competing phases."]}}